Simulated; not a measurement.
{"material": "amorphous SiO₂/largely crystalline HfO₂ with an oxide layer of 75% Mg and 25% B", "family": "dipole layers between amorphous silica and largely crystalline hafnia", "design": {"dopant": "Mg", "codopant": "B", "share": 25}, "added_cations_1e14_per_cm2": {"B": 1.81, "Mg": 5.44}, "method": "Learned potentials made this structure. NEP89 quenched the two films, and PET-MAD relaxed them, and then, with every mass set to 25 u, melted the middle of the stack at 5000 K, held it at 3200 K for 4.5 ps, cooled it to 1400 K in 9 ps and then to 100 K, and relaxed it. r²SCAN at 500 eV (PAW, Γ point, dipole correction) then relaxed it for up to 12 steps, towards 0.12 eV/Å. Atoms tagged 0 stayed where the potentials put them, and those tagged 2 moved as one body. The undoped stacks' and crystalline oxides' values were calculated beforehand in the DFT code, with the same PAW files. A threshold shift is the vacuum step of a blank, which is the same stack with a layer of HfO₂, less this stack's.", "check_against_measurements": "This method missed its check: for six elements, differences between mean shifts were 0.32 V off, where 0.25 was allowed and predicting no change gives 0.44. That supports a large change's direction, and not its size. The other quantities are unchecked.", "limits": "There is no silicon channel, gate metal or fixed charge, and the layer was put at the interface by hand. The potentials have no explicit long-range electrostatics. PET-MAD's energies favour large dipoles more than r²SCAN's do, so it probably exaggerates differences between layers. The slab's free faces can set its gap. The melt's height is fixed by an assumed volume for each oxide, which the added thickness mostly repeats.", "note": "This is one small glass. Its step scatters from glass to glass by 0.6 to 1.2 V, depending on the layer, so only the mean of many is a prediction. A state's shares are as the DFT code divides it among the atoms, and another division would give other shares.", "zero_of_the_shifts": "The blank only adds HfO₂ to HfO₂, which should shift nothing, yet its vacuum step lies 0.26 ± 0.05 V from that of the stack with no layer, for an unknown cause. So the zero of these shifts is unsure by about that much, and those from the blank were mostly more negative than the measured ones. This layer's mean shift is negative from the blank and positive from the stack with no layer, so the calculation doesn't show which way it moves a threshold.", "threshold_shift_of_all_cells_V": {"mean": -0.248, "standard_error": 0.075, "cells": 127, "mean_from_the_stack_with_no_layer": 0.017}, "r2SCAN": {"vacuum_step_hafnia_less_silica_eV": 0.652, "slab_gap_eV": 3.357, "highest_filled_state_shares": {"Si": 0.0, "O": 0.95, "Hf": 0.05, "B": 0.0, "Mg": 0.01}, "lowest_empty_state_shares": {"Si": 0.28, "O": 0.67, "Hf": 0.01, "B": 0.01, "Mg": 0.03}, "threshold_shift_V": -2.627, "largest_force_left_eV_per_angstrom": 0.077, "dopants": {"B": {"effective_coordination_number": 2.98, "oxygen_bond_angstrom": 1.371, "share_of_its_oxygens_on_Si": 0.5, "share_of_its_oxygens_on_Hf": 0.5}, "Mg": {"effective_coordination_number": 4.25, "oxygen_bond_angstrom": 2.026, "share_of_its_oxygens_on_Si": 0.59, "share_of_its_oxygens_on_Hf": 0.55}}, "Si_O_Si_bridges": 41, "oxygens_on_one_Si": 14, "O_O_bonds": 0}, "structure_from_the_learned_potentials": {"cell_angstrom": [10.5, 10.5, 28.0], "elements": "Si Si O O O Si O Si Si O O Si O O Si O O O O O O Si O O Si Si Si Si O O O Si O O O O Si O Si O O O O O Si O O O Si O O Si O Si O O Si O O O Si O Si O O O O O Si O Si O O O O Hf O Hf O Hf O O Hf O Hf Hf O O Hf O O O Hf O Hf O Hf O O O Hf O Hf O Hf Hf O Hf O O O O O O O O O O O O Hf O O O O Hf Hf O O Hf O O O Hf Hf Hf O Hf O O Hf O O O O O B O Mg O Mg Mg Mg B O O Mg O O O Mg", "tags": "01101100010001111011011010111101100111011111110010010011101000001100010021211111222212222112121221111122111221211121212122121212122221222111221111111111111111111", "positions_angstrom": [[5.265, 9.789, 6.189], [7.514, 5.792, 9.251], [10.01, 7.133, 12.123], [4.364, 3.748, 6.594], [8.591, 5.279, 10.343], [2.489, 1.806, 12.893], [2.082, 4.79, 7.245], [4.171, 7.804, 8.203], [0.012, 1.104, 6.916], [3.718, 1.429, 11.832], [4.382, 6.175, 7.922], [0.307, 8.926, 5.925], [2.952, 1.602, 7.399], [6.215, 0.326, 12.531], [9.336, 8.498, 11.465], [5.38, 10.34, 10.419], [6.013, 2.486, 14.01], [5.263, 8.869, 7.567], [8.216, 1.964, 12.747], [10.452, 9.712, 11.988], [6.665, 4.502, 8.715], [3.362, 7.752, 11.219], [1.785, 2.921, 9.165], [0.81, 10.486, 6.028], [0.567, 0.25, 13.062], [8.231, 9.89, 6.162], [0.817, 6.188, 12.098], [5.481, 5.702, 11.341], [3.072, 3.214, 13.37], [2.139, 0.341, 13.615], [0.596, 0.721, 8.414], [6.94, 1.238, 13.691], [9.308, 2.782, 10.53], [3.448, 6.298, 5.554], [4.139, 8.991, 5.263], [7.68, 0.511, 10.62], [3.85, 0.047, 10.931], [6.607, 2.798, 10.809], [2.056, 1.378, 8.732], [3.326, 9.269, 11.787], [9.325, 8.29, 9.807], [10.112, 0.671, 14.295], [6.408, 6.503, 10.236], [6.049, 4.869, 12.563], [9.859, 4.309, 10.239], [2.959, 7.58, 15.466], [1.498, 8.148, 5.134], [10.365, 4.466, 8.721], [8.016, 2.017, 11.103], [6.758, 9.815, 5.503], [2.825, 8.132, 7.344], [5.775, 3.502, 9.578], [8.307, 6.558, 8.014], [2.994, 7.885, 5.737], [3.885, 8.02, 9.731], [2.836, 0.377, 9.719], [4.54, 7.089, 15.593], [8.932, 0.849, 6.553], [7.918, 8.638, 12.151], [9.318, 9.075, 5.236], [3.603, 5.219, 6.814], [0.397, 2.699, 6.806], [4.455, 2.186, 7.201], [5.073, 0.924, 6.364], [4.731, 4.41, 10.473], [0.435, 4.762, 11.362], [5.297, 2.321, 8.6], [10.45, 8.149, 7.343], [1.056, 3.74, 7.915], [4.429, 6.781, 11.929], [9.045, 8.014, 8.173], [8.076, 9.159, 7.595], [2.211, 5.728, 22.806], [4.049, 9.691, 17.004], [9.206, 5.728, 22.803], [9.197, 10.029, 15.89], [7.711, 9.13, 17.045], [3.936, 5.72, 18.601], [9.357, 8.308, 14.792], [7.442, 0.852, 18.674], [9.2, 2.919, 22.862], [2.205, 0.478, 22.812], [0.457, 1.77, 22.44], [0.461, 0.516, 20.857], [8.382, 4.472, 17.48], [9.213, 9.607, 21.343], [9.211, 0.48, 22.814], [0.457, 3.243, 21.054], [3.958, 7.018, 22.439], [6.72, 4.018, 16.345], [4.687, 7.002, 17.252], [5.708, 8.168, 22.866], [9.803, 6.376, 14.832], [5.704, 0.478, 22.799], [2.425, 8.597, 17.125], [7.466, 0.511, 20.856], [2.209, 4.356, 21.335], [9.571, 7.574, 19.056], [2.092, 4.593, 19.121], [7.648, 2.821, 18.341], [7.685, 7.97, 18.703], [5.969, 9.544, 19.188], [9.204, 4.354, 21.337], [7.444, 5.764, 20.857], [0.288, 6.123, 18.787], [4.301, 0.355, 18.682], [3.623, 1.948, 17.643], [5.701, 4.358, 21.339], [2.211, 2.92, 22.863], [1.148, 5.912, 13.655], [2.208, 8.17, 22.865], [10.107, 6.017, 16.747], [2.282, 9.808, 19.042], [1.138, 1.849, 18.623], [7.463, 8.489, 21.054], [9.434, 4.679, 19.21], [5.704, 5.726, 22.817], [9.891, 4.068, 14.732], [3.946, 0.509, 20.851], [7.493, 6.256, 17.873], [5.709, 9.6, 21.336], [5.701, 2.918, 22.863], [2.14, 7.026, 18.346], [3.959, 8.485, 21.046], [8.981, 9.958, 19.319], [3.953, 1.769, 22.433], [2.059, 3.219, 17.63], [3.955, 3.232, 21.038], [5.462, 4.515, 19.164], [7.458, 7.018, 22.441], [0.461, 8.489, 21.044], [0.463, 5.766, 20.852], [7.451, 3.238, 21.044], [0.322, 0.146, 18.644], [0.461, 7.022, 22.435], [2.21, 9.606, 21.337], [3.963, 5.762, 20.855], [5.527, 3.042, 17.708], [0.612, 9.52, 16.852], [9.269, 0.86, 17.356], [7.454, 1.772, 22.435], [9.213, 8.168, 22.866], [1.61, 3.766, 15.64], [10.292, 3.463, 17.006], [3.821, 4.356, 17.178], [1.958, 6.975, 11.266], [6.47, 0.106, 11.206], [6.038, 0.942, 17.16], [6.397, 4.771, 14.567], [5.631, 1.753, 19.378], [5.926, 9.733, 16.197], [7.386, 7.949, 13.936], [2.784, 4.896, 14.521], [0.236, 3.779, 15.785], [4.589, 5.657, 14.819], [7.444, 0.217, 14.822], [9.891, 2.582, 13.566], [0.87, 1.841, 12.371], [7.949, 6.06, 14.415], [5.677, 8.124, 15.009], [4.963, 3.155, 12.503]]}, "structure_after_r2SCAN": {"cell_angstrom": [10.5, 10.5, 28.0], "elements": "Si Si O O O Si O Si Si O O Si O O Si O O O O O O Si O O Si Si Si Si O O O Si O O O O Si O Si O O O O O Si O O O Si O O Si O Si O O Si O O O Si O Si O O O O O Si O Si O O O O Hf O Hf O Hf O O Hf O Hf Hf O O Hf O O O Hf O Hf O Hf O O O Hf O Hf O Hf Hf O Hf O O O O O O O O O O O O Hf O O O O Hf Hf O O Hf O O O Hf Hf Hf O Hf O O Hf O O O O O B O Mg O Mg Mg Mg B O O Mg O O O Mg", "tags": "01101100010001111011011010111101100111011111110010010011101000001100010021211111222212222112121221111122111221211121212122121212122221222111221111111111111111111", "positions_angstrom": [[5.265, 9.789, 6.189], [7.518, 5.788, 9.252], [10.064, 7.14, 12.107], [4.364, 3.748, 6.594], [8.6, 5.288, 10.342], [2.544, 1.843, 12.857], [2.082, 4.79, 7.245], [4.171, 7.804, 8.203], [0.012, 1.104, 6.916], [3.756, 1.451, 11.773], [4.382, 6.175, 7.922], [0.307, 8.926, 5.925], [2.952, 1.602, 7.399], [6.234, 0.221, 12.293], [9.432, 8.526, 11.431], [5.341, 10.366, 10.213], [5.943, 2.225, 13.927], [5.263, 8.869, 7.567], [8.208, 1.87, 12.631], [10.566, 9.726, 11.916], [6.665, 4.502, 8.715], [3.391, 7.77, 11.223], [1.796, 2.924, 9.151], [0.81, 10.486, 6.028], [0.621, 0.297, 13.002], [8.231, 9.89, 6.162], [0.874, 6.185, 12.097], [5.49, 5.706, 11.326], [3.159, 3.228, 13.356], [2.179, 0.387, 13.582], [0.596, 0.721, 8.414], [6.926, 1.087, 13.504], [9.322, 2.792, 10.499], [3.448, 6.298, 5.554], [4.139, 8.991, 5.263], [7.656, 0.554, 10.377], [3.869, 0.065, 10.889], [6.62, 2.821, 10.786], [2.056, 1.378, 8.732], [3.388, 9.29, 11.773], [9.397, 8.289, 9.773], [10.116, 0.755, 14.174], [6.421, 6.512, 10.224], [6.063, 4.867, 12.545], [9.869, 4.321, 10.241], [2.833, 7.965, 15.198], [1.498, 8.148, 5.134], [10.365, 4.466, 8.721], [8.016, 2.001, 11.006], [6.758, 9.815, 5.503], [2.825, 8.132, 7.344], [5.766, 3.511, 9.578], [8.307, 6.558, 8.014], [2.994, 7.885, 5.737], [3.881, 8.024, 9.717], [2.798, 0.365, 9.716], [4.367, 7.384, 15.35], [8.932, 0.849, 6.553], [8.011, 8.73, 12.06], [9.318, 9.075, 5.236], [3.603, 5.219, 6.814], [0.397, 2.699, 6.806], [4.455, 2.186, 7.201], [5.073, 0.924, 6.364], [4.728, 4.434, 10.451], [0.459, 4.772, 11.342], [5.297, 2.321, 8.6], [10.45, 8.149, 7.343], [1.056, 3.74, 7.915], [4.471, 6.807, 11.9], [9.045, 8.014, 8.173], [8.076, 9.159, 7.595], [2.108, 5.949, 22.606], [3.981, 9.952, 16.836], [9.104, 5.949, 22.603], [9.22, 10.13, 15.794], [7.674, 9.272, 16.862], [3.741, 5.895, 18.338], [9.525, 8.467, 14.66], [7.368, 1.082, 18.484], [9.097, 3.139, 22.662], [2.102, 0.698, 22.612], [0.355, 1.99, 22.24], [0.359, 0.737, 20.657], [8.267, 4.735, 17.291], [9.11, 9.828, 21.143], [9.108, 0.7, 22.614], [0.354, 3.463, 20.854], [3.856, 7.238, 22.239], [6.598, 4.274, 16.106], [4.438, 7.268, 17.025], [5.605, 8.388, 22.666], [9.774, 6.528, 14.647], [5.601, 0.698, 22.599], [2.396, 8.803, 16.978], [7.363, 0.731, 20.656], [2.106, 4.576, 21.135], [9.472, 7.769, 18.858], [1.984, 4.762, 18.904], [7.539, 3.055, 18.102], [7.589, 8.184, 18.558], [5.875, 9.776, 18.975], [9.101, 4.574, 21.137], [7.342, 5.985, 20.656], [0.179, 6.318, 18.605], [4.195, 0.595, 18.509], [3.578, 2.207, 17.437], [5.599, 4.578, 21.139], [2.108, 3.14, 22.663], [1.187, 5.902, 13.642], [2.106, 8.391, 22.664], [9.978, 6.185, 16.571], [2.216, 10.0, 18.873], [1.127, 2.002, 18.482], [7.36, 8.709, 20.854], [9.297, 4.895, 19.018], [5.601, 5.946, 22.617], [9.689, 4.146, 14.6], [3.844, 0.729, 20.651], [7.337, 6.482, 17.707], [5.606, 9.82, 21.135], [5.598, 3.139, 22.663], [2.011, 7.223, 18.164], [3.857, 8.705, 20.846], [8.884, 10.15, 19.122], [3.851, 1.989, 22.232], [1.911, 3.37, 17.415], [3.853, 3.453, 20.838], [5.262, 4.696, 18.862], [7.355, 7.238, 22.24], [0.359, 8.709, 20.844], [0.36, 5.986, 20.652], [7.348, 3.459, 20.844], [0.249, 0.332, 18.498], [0.358, 7.242, 22.234], [2.107, 9.826, 21.137], [3.86, 5.982, 20.655], [5.464, 3.224, 17.448], [0.57, 9.697, 16.734], [9.235, 1.057, 17.174], [7.351, 1.992, 22.235], [9.111, 8.388, 22.666], [1.409, 3.548, 15.344], [10.221, 3.696, 16.894], [3.503, 4.65, 16.767], [1.995, 6.98, 11.245], [6.464, 0.107, 10.961], [6.042, 1.157, 16.923], [6.329, 5.28, 14.489], [5.553, 1.966, 19.154], [5.86, 9.91, 16.067], [7.4, 8.33, 13.892], [2.825, 4.818, 14.656], [0.074, 3.807, 15.605], [4.456, 5.945, 14.612], [7.455, 0.008, 14.564], [9.885, 2.637, 13.438], [0.938, 1.872, 12.286], [7.893, 6.401, 14.269], [5.582, 8.349, 14.838], [5.014, 3.16, 12.565]]}, "run_times": ["melt and quench of 2 cells with the learned potential PET-MAD, 64 runs (161 atoms): 2,740 to 5,607 s each on 4 vCPUs (AMD EPYC, Intel Xeon).", "r²SCAN relaxation, 128 runs (161 atoms): 110 to 922 s each on 16 vCPUs (AMD EPYC, Intel Xeon).", "HSE06 single point, 4 runs (161 atoms): 529 to 701 s each on 16 vCPUs (AMD EPYC, Intel Xeon)."]}